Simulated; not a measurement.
{"formula": "LiTaSiO5", "space_group": "C2/c", "property": "electric field gradients and quadrupole couplings", "method": {"name": "r²SCAN", "program": "dft", "known_error": "In our tests on 74 crystals, 83 quadrupole couplings of various elements lay typically 10% from the measured ones, and within 25% four times in five, though small ones can be far off."}, "notes": ["The gradients are for atoms at rest. Vzz is the tensor's principal value of largest size. A coupling is the size of eQVzz/h, for the isotope's tabulated quadrupole moment Q (Stone, IAEA, INDC(NDS)-0833, 2021). A site's number counts its element's sites in the structure's order.", "Spin–orbit coupling is left out, which can move the gradients at and beside Ta. In our tests it moved some heavy elements' by next to nothing, and Bi's in Bi₂Se₃ by over half.", "The remaining notes are on the crystal's structure and ground state.", "In a wide-gap oxide of Ti, V, Nb, Ta, Mo or W, the gap in r²SCAN is typically 0 to 15% below the measured edge of absorption, by our tests."], "structure": {"cell": {"a": 7.423, "b": 7.949, "c": 7.421, "beta": 119.16}, "sites": [["Li", "4e", 0, 0.3166, 0.25], ["Ta", "4a", 0, 0, 0], ["Si", "4e", 0, 0.6422, 0.25], ["O", "4e", 0, 0.0761, 0.25], ["O", "8f", 0.0137, 0.2391, 0.5786], ["O", "8f", 0.1933, 0.488, 0.8542]], "relaxed_in": "r²SCAN", "starting_structure": "a calculated one from the Materials Cloud three-dimensional crystals database, as copied in the data set Massive Atomic Diversity"}, "values": {"sites": {"Li": {"Vzz_1e21_V_per_m2": -0.176, "asymmetry": 0.74, "Vzz_axis": "along b (towards a neighbouring O)", "isotope": "7Li", "quadrupole_coupling_size_MHz": 0.17, "highest_NQR_line_MHz": 0.093}, "Ta": {"Vzz_1e21_V_per_m2": -12.2, "asymmetry": 0.64, "isotope": "181Ta", "quadrupole_coupling_size_MHz": 937, "highest_NQR_line_MHz": 192}, "Si": {"Vzz_1e21_V_per_m2": -0.95, "asymmetry": 0.6}, "O1": {"Vzz_1e21_V_per_m2": -1.41, "asymmetry": 0.63, "isotope": "17O", "quadrupole_coupling_size_MHz": 0.875, "highest_NQR_line_MHz": 0.246}, "O2": {"Vzz_1e21_V_per_m2": 5.49, "asymmetry": 0.06, "isotope": "17O", "quadrupole_coupling_size_MHz": 3.4, "highest_NQR_line_MHz": 1.02}, "O3": {"Vzz_1e21_V_per_m2": 5.7, "asymmetry": 0.3, "isotope": "17O", "quadrupole_coupling_size_MHz": 3.53, "highest_NQR_line_MHz": 1.04}}}, "ground_state": {"method": "r²SCAN", "program": "dft", "energy_above_hull_meV_per_atom": 6, "magnetic_order": "none"}, "notes_on_the_results": {"notes": ["The remaining notes are on the crystal's structure and ground state.", "The crystal lies 6 meV per atom above another structure of this formula, a measured one (COD 1534486) in space group P2_1/c."]}, "run_times": {"this_property": ["r²SCAN single point with electric field gradients (16 atoms, 243 k-points): 6 s on 16 vCPUs (AMD EPYC)."]}}